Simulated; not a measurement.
{"material": "amorphous SiO₂/largely crystalline HfO₂ with an oxide layer of 50% Ca and 50% V", "family": "dipole layers between amorphous silica and largely crystalline hafnia", "design": {"dopant": "V", "codopant": "Ca", "share": 50}, "added_cations_1e14_per_cm2": {"Ca": 3.63, "V": 3.63}, "method": "Learned potentials made this structure. NEP89 quenched the two films, and PET-MAD relaxed them, and then, with every mass set to 25 u, melted the middle of the stack at 5000 K, held it at 3200 K for 4.5 ps, cooled it to 1400 K in 9 ps and then to 100 K, and relaxed it. r²SCAN at 500 eV (PAW, Γ point, dipole correction) then relaxed it for up to 12 steps, towards 0.12 eV/Å. Atoms tagged 0 stayed where the potentials put them, and those tagged 2 moved as one body. The undoped stacks' and crystalline oxides' values were calculated beforehand in the DFT code, with the same PAW files. A threshold shift is the vacuum step of a blank, which is the same stack with a layer of HfO₂, less this stack's.", "check_against_measurements": "This method missed its check: for six elements, differences between mean shifts were 0.32 V off, where 0.25 was allowed and predicting no change gives 0.44. That supports a large change's direction, and not its size. The other quantities are unchecked. No measured shift was compared for Ca. No measured shift was compared for V.", "limits": "There is no silicon channel, gate metal or fixed charge, and the layer was put at the interface by hand. The potentials have no explicit long-range electrostatics. PET-MAD's energies favour large dipoles more than r²SCAN's do, so it probably exaggerates differences between layers. The slab's free faces can set its gap. The melt's height is fixed by an assumed volume for each oxide, which the added thickness mostly repeats.", "note": "This is one small glass. Its step scatters from glass to glass by 0.6 to 1.2 V, depending on the layer, so only the mean of many is a prediction. A state's shares are as the DFT code divides it among the atoms, and another division would give other shares.", "zero_of_the_shifts": "The blank only adds HfO₂ to HfO₂, which should shift nothing, yet its vacuum step lies 0.26 ± 0.05 V from that of the stack with no layer, for an unknown cause. So the zero of these shifts is unsure by about that much, and those from the blank were mostly more negative than the measured ones.", "threshold_shift_of_all_cells_V": {"mean": -0.454, "standard_error": 0.074, "cells": 126, "mean_from_the_stack_with_no_layer": -0.197}, "r2SCAN": {"vacuum_step_hafnia_less_silica_eV": 0.045, "slab_gap_eV": 2.799, "highest_filled_state_shares": {"Si": 0.0, "O": 0.95, "Hf": 0.04, "V": 0.0, "Ca": 0.0}, "lowest_empty_state_shares": {"Si": 0.0, "O": 0.25, "Hf": 0.01, "V": 0.73, "Ca": 0.01}, "threshold_shift_V": -1.646, "largest_force_left_eV_per_angstrom": 0.053, "dopants": {"Ca": {"effective_coordination_number": 5.39, "oxygen_bond_angstrom": 2.383, "share_of_its_oxygens_on_Si": 0.12, "share_of_its_oxygens_on_Hf": 0.53}, "V": {"effective_coordination_number": 3.52, "oxygen_bond_angstrom": 1.711, "share_of_its_oxygens_on_Si": 0.07, "share_of_its_oxygens_on_Hf": 0.4}}, "Si_O_Si_bridges": 46, "oxygens_on_one_Si": 3, "O_O_bonds": 0}, "structure_from_the_learned_potentials": {"cell_angstrom": [10.5, 10.5, 29.0], "elements": "Si Si Si Si O Si O O O O O O O O Si O Si O O O O Si Si O Si O Si Si O Si O Si O O Si O O Si Si O Si O O O Si O Si O O O O O O O O Si O O O Si O O O O O O Si O O O Si O O O O Hf Hf Hf O O Hf O Hf O Hf O O Hf O O Hf Hf O O Hf Hf O O Hf Hf O O O O Hf O O Hf O Hf O O Hf O O O O O O O Hf O O O O Hf Hf O O O O O Hf Hf O O O O O O O O Hf Hf V O O Ca O V O O Ca Ca O O O O O O O O O V V Ca", "tags": "1011010101001010100110011001000000101001000111001101111100101101010111101222222221111221111221211111112211122121212122121112112122111222121222221111111111111111111111", "positions_angstrom": [[5.115, 9.765, 11.687], [0.029, 0.477, 6.107], [4.42, 2.061, 11.585], [2.152, 2.182, 9.822], [0.359, 4.674, 5.468], [8.094, 2.846, 11.269], [9.82, 3.483, 7.49], [7.931, 1.291, 11.494], [0.684, 6.24, 7.678], [6.67, 9.475, 11.504], [0.181, 1.954, 5.456], [3.672, 9.9, 7.759], [0.017, 7.42, 9.921], [10.15, 7.222, 5.479], [4.677, 3.825, 9.37], [7.643, 7.976, 5.557], [10.325, 6.101, 9.04], [6.54, 6.491, 7.355], [8.519, 3.264, 5.187], [4.386, 9.988, 10.242], [1.747, 8.302, 11.735], [5.299, 6.483, 8.367], [2.772, 0.63, 7.158], [4.064, 3.465, 12.395], [8.156, 10.165, 11.323], [7.267, 3.893, 7.409], [9.726, 9.904, 8.628], [3.023, 4.532, 11.714], [4.418, 3.445, 7.858], [9.18, 8.419, 5.984], [9.658, 9.838, 5.308], [4.358, 3.107, 6.288], [4.987, 6.878, 5.276], [2.139, 1.494, 8.386], [0.325, 3.824, 11.15], [1.559, 10.446, 6.316], [2.654, 7.159, 14.033], [0.732, 6.16, 6.048], [6.57, 6.749, 5.767], [5.181, 7.947, 8.996], [3.713, 6.039, 5.939], [9.44, 8.628, 7.603], [3.912, 6.239, 7.543], [5.266, 2.607, 10.26], [3.942, 8.99, 9.071], [3.349, 6.087, 11.727], [8.556, 4.02, 8.364], [9.779, 0.637, 7.552], [5.011, 0.795, 12.357], [7.921, 6.369, 12.271], [2.232, 6.563, 5.546], [0.672, 2.476, 10.292], [5.38, 5.266, 9.476], [9.143, 9.611, 12.409], [8.225, 3.178, 9.682], [1.24, 8.446, 10.199], [7.074, 5.351, 5.116], [8.817, 5.601, 8.687], [9.468, 3.514, 11.91], [9.993, 3.36, 5.879], [0.394, 4.95, 10.022], [2.98, 1.522, 11.003], [3.708, 4.437, 5.591], [0.63, 9.807, 9.501], [3.584, 1.677, 6.199], [1.531, 4.152, 12.189], [7.146, 3.866, 5.785], [3.062, 3.877, 10.012], [2.596, 8.143, 9.347], [8.551, 10.016, 9.719], [2.993, 7.561, 12.556], [5.812, 2.971, 5.554], [4.27, 0.327, 20.185], [0.776, 6.656, 23.831], [7.78, 6.655, 23.824], [4.279, 0.036, 22.353], [6.028, 2.701, 23.454], [7.779, 0.038, 22.355], [6.029, 4.172, 22.061], [9.531, 6.7, 21.868], [9.528, 2.701, 23.46], [9.595, 8.364, 18.255], [4.124, 9.582, 18.435], [6.04, 3.063, 18.017], [0.793, 9.504, 18.696], [6.03, 6.699, 21.868], [9.53, 4.172, 22.07], [4.264, 4.348, 18.366], [9.506, 5.498, 18.33], [4.219, 5.566, 20.152], [7.844, 9.492, 18.571], [7.779, 5.286, 22.351], [7.775, 3.849, 23.881], [0.813, 5.535, 20.158], [0.779, 5.288, 22.356], [0.8, 4.311, 18.407], [4.315, 2.829, 19.885], [0.8, 8.081, 20.124], [7.74, 4.312, 18.522], [2.547, 1.768, 19.721], [4.492, 9.392, 16.466], [2.462, 0.323, 18.308], [2.526, 1.452, 21.871], [2.528, 9.424, 22.07], [9.529, 1.727, 19.774], [4.32, 8.085, 19.812], [0.758, 0.314, 20.258], [0.777, 0.039, 22.357], [6.031, 1.449, 21.871], [6.084, 6.989, 19.758], [2.525, 6.703, 21.873], [0.722, 2.85, 19.894], [4.279, 5.287, 22.352], [2.455, 5.64, 18.178], [4.28, 6.653, 23.826], [7.803, 4.876, 16.496], [9.528, 9.423, 22.065], [4.28, 3.846, 23.879], [6.613, 8.855, 14.96], [6.03, 9.421, 22.064], [5.988, 1.676, 19.669], [7.774, 0.291, 20.169], [7.793, 5.537, 20.22], [0.778, 1.406, 23.831], [9.633, 0.361, 18.29], [9.549, 6.928, 19.779], [2.529, 2.7, 23.457], [10.222, 0.71, 15.593], [7.777, 9.097, 23.881], [0.776, 9.098, 23.882], [2.391, 8.316, 18.149], [6.421, 5.326, 14.228], [2.54, 6.93, 19.741], [2.528, 7.951, 23.458], [4.279, 9.096, 23.88], [0.779, 3.849, 23.884], [6.069, 5.583, 18.346], [7.779, 1.406, 23.83], [6.359, 8.178, 18.024], [4.278, 1.404, 23.825], [2.529, 4.173, 22.067], [9.528, 1.452, 21.874], [6.029, 7.949, 23.454], [9.528, 7.95, 23.454], [6.034, 10.077, 15.988], [9.143, 4.835, 14.227], [9.264, 7.06, 15.641], [8.923, 9.188, 14.522], [4.297, 8.567, 12.41], [9.075, 1.336, 16.562], [9.472, 2.866, 17.913], [5.949, 0.234, 18.205], [2.503, 5.992, 15.859], [6.034, 3.303, 15.6], [0.491, 4.882, 16.32], [7.903, 10.325, 16.585], [8.123, 2.287, 15.628], [4.432, 4.868, 16.393], [7.827, 8.067, 20.092], [7.773, 2.804, 19.922], [2.518, 3.142, 18.138], [7.009, 3.682, 12.121], [5.726, 0.984, 15.216], [9.367, 5.424, 15.838], [7.675, 5.062, 13.146], [6.152, 6.662, 16.162]]}, "structure_after_r2SCAN": {"cell_angstrom": [10.5, 10.5, 29.0], "elements": "Si Si Si Si O Si O O O O O O O O Si O Si O O O O Si Si O Si O Si Si O Si O Si O O Si O O Si Si O Si O O O Si O Si O O O O O O O O Si O O O Si O O O O O O Si O O O Si O O O O Hf Hf Hf O O Hf O Hf O Hf O O Hf O O Hf Hf O O Hf Hf O O Hf Hf O O O O Hf O O Hf O Hf O O Hf O O O O O O O Hf O O O O Hf Hf O O O O O Hf Hf O O O O O O O O Hf Hf V O O Ca O V O O Ca Ca O O O O O O O O O V V Ca", "tags": "1011010101001010100110011001000000101001000111001101111100101101010111101222222221111221111221211111112211122121212122121112112122111222121222221111111111111111111111", "positions_angstrom": [[5.149, 9.792, 11.615], [0.029, 0.477, 6.107], [4.38, 2.052, 11.574], [2.114, 2.178, 9.826], [0.359, 4.674, 5.468], [8.04, 2.945, 11.293], [9.82, 3.483, 7.49], [7.822, 1.386, 11.487], [0.684, 6.24, 7.678], [6.699, 9.529, 11.432], [0.181, 1.954, 5.456], [3.672, 9.9, 7.759], [0.028, 7.417, 9.92], [10.15, 7.222, 5.479], [4.64, 3.83, 9.369], [7.643, 7.976, 5.557], [10.324, 6.094, 9.045], [6.54, 6.491, 7.355], [8.519, 3.264, 5.187], [4.414, 10.052, 10.178], [1.751, 8.318, 11.732], [5.299, 6.483, 8.367], [2.772, 0.63, 7.158], [4.018, 3.459, 12.389], [8.148, 10.281, 11.284], [7.267, 3.893, 7.409], [9.726, 9.904, 8.628], [2.973, 4.525, 11.712], [4.418, 3.445, 7.858], [9.18, 8.419, 5.984], [9.658, 9.838, 5.308], [4.358, 3.107, 6.288], [4.987, 6.878, 5.276], [2.139, 1.494, 8.386], [0.273, 3.81, 11.163], [1.559, 10.446, 6.316], [2.864, 7.373, 14.022], [0.732, 6.16, 6.048], [6.57, 6.749, 5.767], [5.181, 7.954, 8.979], [3.713, 6.039, 5.939], [9.44, 8.628, 7.603], [3.912, 6.239, 7.543], [5.204, 2.599, 10.242], [3.953, 9.0, 9.067], [3.258, 6.084, 11.713], [8.556, 4.02, 8.364], [9.779, 0.637, 7.552], [5.0, 0.79, 12.307], [7.101, 6.592, 11.606], [2.232, 6.563, 5.546], [0.636, 2.476, 10.287], [5.349, 5.266, 9.475], [9.111, 9.776, 12.408], [8.241, 3.203, 9.69], [1.244, 8.45, 10.197], [7.074, 5.351, 5.116], [8.817, 5.601, 8.687], [9.431, 3.526, 11.947], [9.993, 3.36, 5.879], [0.373, 4.941, 10.034], [2.93, 1.52, 11.011], [3.708, 4.437, 5.591], [0.629, 9.802, 9.492], [3.584, 1.677, 6.199], [1.487, 4.146, 12.199], [7.146, 3.866, 5.785], [3.017, 3.881, 10.009], [2.609, 8.152, 9.36], [8.555, 10.101, 9.694], [3.05, 7.603, 12.48], [5.812, 2.971, 5.554], [3.377, 0.946, 19.732], [-0.11, 7.291, 23.385], [6.894, 7.29, 23.378], [3.393, 0.672, 21.907], [5.142, 3.336, 23.008], [6.893, 0.674, 21.909], [5.142, 4.807, 21.615], [8.645, 7.335, 21.422], [8.642, 3.336, 23.014], [8.71, 8.999, 17.813], [3.221, 10.202, 17.999], [5.188, 3.659, 17.595], [-0.09, 10.129, 18.273], [5.144, 7.334, 21.422], [8.643, 4.807, 21.624], [3.396, 4.923, 17.965], [8.636, 6.133, 17.833], [3.331, 6.189, 19.712], [6.957, 10.105, 18.156], [6.893, 5.922, 21.905], [6.889, 4.484, 23.435], [-0.078, 6.168, 19.707], [-0.107, 5.924, 21.91], [-0.082, 4.907, 18.019], [3.438, 3.438, 19.451], [-0.092, 8.703, 19.684], [6.836, 4.95, 18.063], [1.654, 2.37, 19.29], [3.631, 9.948, 16.031], [1.573, 0.952, 17.85], [1.639, 2.087, 21.425], [1.642, 10.06, 21.624], [8.624, 2.365, 19.361], [3.448, 8.702, 19.352], [-0.108, 0.945, 19.816], [-0.109, 0.674, 21.911], [5.144, 2.084, 21.425], [5.2, 7.608, 19.289], [1.639, 7.338, 21.427], [-0.178, 3.474, 19.484], [3.393, 5.922, 21.906], [1.586, 6.246, 17.718], [3.394, 7.289, 23.38], [6.92, 5.568, 16.028], [8.642, 10.058, 21.619], [3.393, 4.481, 23.433], [5.819, 9.458, 14.558], [5.143, 10.056, 21.618], [5.119, 2.291, 19.234], [6.873, 0.934, 19.73], [6.911, 6.176, 19.74], [-0.108, 2.041, 23.385], [8.743, 0.997, 17.884], [8.664, 7.559, 19.326], [1.642, 3.336, 23.011], [9.425, 1.325, 15.254], [6.891, 9.732, 23.435], [-0.111, 9.734, 23.436], [1.506, 8.946, 17.734], [5.596, 5.729, 13.681], [1.661, 7.547, 19.29], [1.641, 8.586, 23.012], [3.393, 9.731, 23.434], [-0.107, 4.484, 23.438], [5.143, 6.2, 17.869], [6.893, 2.041, 23.384], [5.506, 8.796, 17.555], [3.392, 2.039, 23.38], [1.643, 4.808, 21.622], [8.642, 2.087, 21.428], [5.143, 8.584, 23.008], [8.642, 8.585, 23.008], [5.18, 10.645, 15.615], [8.386, 5.564, 13.823], [8.686, 7.674, 15.351], [8.231, 9.752, 14.434], [4.367, 8.517, 12.211], [8.242, 1.974, 16.167], [8.569, 3.489, 17.489], [5.065, 0.84, 17.754], [1.634, 6.239, 15.422], [5.181, 3.837, 15.173], [-0.387, 5.307, 15.915], [7.06, 10.967, 16.174], [7.306, 2.905, 15.19], [3.537, 5.262, 15.962], [6.943, 8.7, 19.66], [6.887, 3.46, 19.496], [1.618, 3.747, 17.733], [6.881, 3.813, 11.981], [4.844, 1.56, 14.87], [8.552, 6.044, 15.515], [6.97, 5.478, 12.737], [4.976, 7.254, 15.508]]}, "run_times": ["melt and quench of 2 cells with the learned potential PET-MAD, 64 runs (166 atoms): 2,355 to 5,177 s each on 4 vCPUs (AMD EPYC, Intel Xeon).", "r²SCAN relaxation, 128 runs (166 atoms): 123 to 894 s each on 16 vCPUs (AMD EPYC, Intel Xeon).", "HSE06 single point, 4 runs (166 atoms): 862 to 1,132 s each on 16 vCPUs (Intel Xeon)."]}